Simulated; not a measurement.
{"formula": "BaAu10Sn", "space_group": "Pmmm", "property": "electric field gradients and quadrupole couplings", "method": {"name": "r²SCAN", "program": "dft", "known_error": "These runs use's own PAW data, which differ from the ground state's."}, "notes": ["The gradients are for atoms at rest. Vzz is the tensor's principal value of largest size. A coupling is the size of eQVzz/h, for the isotope's tabulated quadrupole moment Q (Stone, IAEA, INDC(NDS)-0833, 2021). A site's number counts its element's sites in the structure's order.", "Spin–orbit coupling is left out, which can move the gradients at and beside Au and Sn. In our tests it moved some heavy elements' by next to nothing, and Bi's in Bi₂Se₃ by over half."], "caution": "Some of these results are doubtful; see the notes after them.", "structure": {"cell": {"a": 4.676, "b": 5.653, "c": 9.732}, "sites": [["Ba", "1a", 0, 0, 0], ["Au", "1d", 0.5, 0, 0.5], ["Au", "1f", 0.5, 0.5, 0], ["Au", "2q", 0, 0, 0.3443], ["Au", "2r", 0, 0.5, 0.1978], ["Au", "4v", 0.5, 0.2455, 0.2464], ["Sn", "1g", 0, 0.5, 0.5]], "relaxed_in": "r²SCAN", "starting_structure": "a calculated one from the Alexandria database"}, "values": {"sites": {"Ba": {"Vzz_1e21_V_per_m2": 6.72, "asymmetry": 0.54, "isotope": "137Ba", "quadrupole_coupling_size_MHz": 38.3, "highest_NQR_line_MHz": 20.1}, "Au1": {"Vzz_1e21_V_per_m2": 21.9, "asymmetry": 0.61, "Vzz_axis": "along b", "isotope": "197Au", "quadrupole_coupling_size_MHz": 289, "highest_NQR_line_MHz": 153}, "Au2": {"Vzz_1e21_V_per_m2": -27.6, "asymmetry": 0.39, "Vzz_axis": "along c", "isotope": "197Au", "quadrupole_coupling_size_MHz": 366, "highest_NQR_line_MHz": 187}, "Au3": {"Vzz_1e21_V_per_m2": -21.2, "asymmetry": 0.22, "Vzz_axis": "along a", "isotope": "197Au", "quadrupole_coupling_size_MHz": 280, "highest_NQR_line_MHz": 141}, "Au4": {"Vzz_1e21_V_per_m2": -23.6, "asymmetry": 0.44, "Vzz_axis": "along a", "isotope": "197Au", "quadrupole_coupling_size_MHz": 313, "highest_NQR_line_MHz": 161}, "Au5": {"Vzz_1e21_V_per_m2": 23.9, "asymmetry": 0.76, "Vzz_axis": "at 62° to its shortest bond (to Au)", "isotope": "197Au", "quadrupole_coupling_size_MHz": 316, "highest_NQR_line_MHz": 173}, "Sn": {"Vzz_1e21_V_per_m2": 10.8, "asymmetry": 0.81}}}, "ground_state": {"method": "r²SCAN", "program": "dft", "energy_above_hull_meV_per_atom": 58, "magnetic_order": "none"}, "notes_on_the_results": {"notes": ["By Löwdin's projections in the DFT code, Au2's d orbitals hold 9.74 electrons, and dxy + dx²−y² − (dxz + dyz)/2 − dz² is +0.04, with z along the axis of Vzz; Au4's d orbitals hold 9.73 electrons, and dxy + dx²−y² − (dxz + dyz)/2 − dz² is +0.01, with z along the axis of Vzz; Au5's d orbitals hold 9.74 electrons, and dxy + dx²−y² − (dxz + dyz)/2 − dz² is −0.03, with z along the axis of Vzz. These counts move charge from anions to cations, so they compare only between sites with like neighbours, and to about 0.03 electron. A positive imbalance makes Vzz more positive, but uneven p orbitals, which aren't counted, often outweigh it.", "The gradient at Au1, Au2, Au3, Au4 and Au5 is less sure than the known error says. Those of linear gold(I) were 11 to 38% too small, and those of square-planar gold(III) up to 1.9 mm/s off, most of all where the measured one is near zero.", "At Ba and Sn, a coarser mesh of k-points may change the gradient by up to a quarter, or by 0.04 × 10²¹ V/m² where it is small.", "Where the asymmetry is near 1, Vzz's sign and axis say little."]}, "run_times": {"this_property": ["r²SCAN single point with electric field gradients (12 atoms, 770 k-points): 2.9 min on 4 vCPUs (Intel Xeon).", "r²SCAN single point with electric field gradients on a coarser k-mesh as a check (12 atoms, 360 k-points): 1.9 min on 4 vCPUs (Intel Xeon).", "r²SCAN single point (12 atoms, 360 k-points): 17 s on 16 vCPUs (AMD EPYC).", "Together these used 24 vCPU-minutes."]}}